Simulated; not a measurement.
{"fragment": "Al(N(CH3)2)(CH3O)", "formula": "AlC3H9NO", "face": "Al₃Ta(110)", "about": "Part of a network of reactions for the thermal atomic layer deposition of Al3Ta on itself. The slab was cut from the crystal at rev-vdW-DF2's lattice (a = 3.846, c = 8.550 Å), and is 8.1 Å thick, with its lowest 57% of atoms held and Al outermost. In rev-vdW-DF2 it had the lowest surface energy of 23 endings of 9 low-index faces that aren't polar, each in its smallest cell, at chemical potentials midway between those of the film's equilibria with its two neighbouring solids. In rev-vdW-DF2's tests of this slab with Cl, CO and an adatom, a finer k-mesh than the energies' moved an energy of adsorption by up to 0.01 eV (0.7%), a wider cell (where the site was the same) by 0.01 eV (0.6%), and more held layers by 0.04 eV (2.3%), where the percentages are of those energies' mean size.", "method": "Plane-wave PAW DFT. rev-vdW-DF2 made the structures and vibrations, from starts that learned potentials proposed, and r²SCAN+rVV10, optB88-vdW and RPBE are single points on those structures. optB88-vdW is close kin to rev-vdW-DF2, so their agreement shows little, and RPBE has no dispersion, so it binds large fragments too weakly. A star marks what is adsorbed. Each fragment is alone in its cell on a clean face, where a film that grows is crowded and rough. Energies are electronic, with no zero-point energy unless they say so. The slab is Al66Ta18, with its lowest 48 atoms held, in a cell of 1.40 nm² by 25 Å, with a dipole correction. Its k-mesh is 2×2 shifted for structures and 3×3 for energies, which are extrapolated from a Gaussian smearing of 0.2 eV. Each energy had a search for lower electronic states. rev-vdW-DF2's also tested for a magnet, and the other methods have spin only where it found one. Free molecules and solids were relaxed in rev-vdW-DF2 too, in cells and meshes of their own, and each method has one cutoff for them and the slab. Atoms count as bonded within 1.22 times the sum of their covalent radii plus 0.1 Å, and hollows of different stacking aren't told apart. Wavenumbers are with the slab held still, so by the reduced mass the stretch of a bond to one of its atoms is too low, by up to about half where that atom is much the lighter.", "search": "The learned potential PET-MAD relaxed 112 starts, which were made by docking it at random sites. It then tried 96 changes to the lowest. Another learned potential relaxed 144 more starts. DFT relaxed 5 of the proposed structures.", "known_errors": ["Against 9 binding energies of H, O and small molecules on Ru, Rh and Ir, derived from measurements, the mean absolute error was 0.33 eV (29% of the mean size) in rev-vdW-DF2, 0.49 (43%) in r²SCAN+rVV10, 0.33 (29%) in optB88-vdW and 0.29 (25%) in RPBE. In rev-vdW-DF2, all of them were too strong. RPBE's error is mostly that of NH₃ and two alkanes, which it binds too weakly or not at all. In rev-vdW-DF2, 7 differences between them of over 0.2 eV (0.61 on average) were 25% off, and 100% had the right sign. So rev-vdW-DF2 missed our pass mark (0.2 eV and 25%, with differences under 50% off and 85% right in sign). Trends between faces are barely tested. No measured case had a halogen, a precursor or a large ligand, or was on Mo or a compound.", "In all 26 whole reactions that were checked against tabulated enthalpies (of metal halides, carbonyls and RuO₄), all four methods put the way from the gaseous precursor to the film too far uphill, by a mean 1.6 to 1.9 eV a molecule (47% to 57% of the mean size). Their spread doesn't show this error, and how it's shared among the steps is unknown.", "A random 75 early fragments were searched again, about three times as hard and from another seed. In rev-vdW-DF2 that found a state over 0.1 eV lower (3% of a mean formation energy) in 6 of them, by at most 0.8 eV. The larger ones among them had had about 50 to 65 starts on PET-MAD, where later ones have 112."], "formation_energy_eV": {"reaction": "Al(solid) + 3 CH4(g) + NH3(g) + H2O(g) → Al(N(CH3)2)(CH3O)* + 4 H2(g)", "rev-vdW-DF2": 0.26, "r²SCAN+rVV10": 0.51, "optB88-vdW": 0.01, "RPBE": 1.92, "range": "1.91 eV, 283% of their mean size (0.50 eV without RPBE)", "signs": "too near zero to tell"}, "in_rev-vdW-DF2": {"bonded": "Al to 4 Al and 1 Ta; N to 1 Al; O to 1 Al", "bonds_to_the_slab_Å": {"Al1–Ta(s)": [2.61], "Al1–Al(s)": [2.66, 2.73, 2.81, 3.14], "N6–Al(s)": [2.14], "O15–Al(s)": [2.02]}, "own_bonds_Å": {"Al1–N6": 1.94, "C2–N6": 1.48, "N6–C7": 1.48, "Al1–O15": 1.83, "C11–O15": 1.44}, "bader_charge_e": -0.39, "bader_charges_e": {"Al1": 1.45, "C2": 0.29, "N6": -1.48, "C7": 0.29, "C11": 0.46, "O15": -1.45}, "work_function_eV": {"clean": 4.01, "with_it": 3.27}, "d_band_centre_of_the_bonded_atoms_when_clean_eV": 0.47, "largest_move_of_a_slab_atom_Å": 0.19, "wavenumbers_cm-1": "62 78 86 99 106 129 160 184 191 223 248 256 266 304 375 394 491 551 889 991 1015 1074 1096 1127 1135 1150 1203 1380 1406 1414 1416 1434 1436 1438 1444 1453 2887 2893 2919 2938 2947 2970 2987 2993 3014", "poses_and_their_eV_above_it_on_the_structures_mesh": [["Al to 4 Al and 1 Ta; N to 1 Al; O to 1 Al", 0.0], ["Al to 3 Al and 1 Ta; N to 1 Al; O to 1 Al", 0.03], ["Al to 4 Al and 1 Ta; N to 1 Al", 0.13], ["Al to 4 Al and 1 Ta; O to 1 Al", 0.24]], "structure_Å": "Al1 0.00 0.00 1.27; C2 -0.84 -2.19 3.10; H3 -1.63 -2.96 3.22; H4 0.06 -2.68 2.71; H5 -0.61 -1.76 4.09; N6 -1.30 -1.14 2.16; C7 -2.49 -0.48 2.72; H8 -3.31 -1.21 2.88; H9 -2.86 0.30 2.03; H10 -2.26 -0.01 3.69; C11 1.72 1.62 3.11; H12 1.22 1.22 4.00; H13 1.93 2.69 3.26; H14 2.67 1.09 2.95; O15 0.86 1.47 1.96; Ta(s) -0.24 0.22 -1.32; Al(s) 1.23 -2.01 0.04; Al(s) -1.62 2.33 -0.07; Al(s) -1.61 -1.92 0.18; Al(s) 1.16 2.30 0.14"}, "run_times": ["a search for a fragment's poses with the learned potential PET-MAD (99 atoms): 862 s on 16 vCPUs (Intel Xeon).", "relaxations with a learned potential, and not DFT (99 atoms): 29 s on one shared H100.", "rev-vdW-DF2 relaxation of a slab, 6 runs (84 to 99 atoms): 35 to 327 s each on 16 vCPUs (AMD EPYC, Intel Xeon).", "rev-vdW-DF2 single point on a slab, with a search for lower electronic states, 4 runs (84 to 99 atoms): 18 to 274 s each on 16 vCPUs (AMD EPYC).", "r²SCAN+rVV10 single point on a slab, with a search for lower electronic states, 2 runs (84 to 99 atoms): 126 to 131 s each on 16 vCPUs (AMD EPYC).", "optB88-vdW single point on a slab, with a search for lower electronic states, 2 runs (84 to 99 atoms): 29 to 58 s each on 16 vCPUs (AMD EPYC).", "RPBE single point on a slab, with a search for lower electronic states, 2 runs (84 to 99 atoms): 28 to 60 s each on 16 vCPUs (AMD EPYC, Intel Xeon).", "rev-vdW-DF2 force constants of an adsorbate by finite differences in the DFT code, 3 runs (99 atoms): 495 to 1,466 s each on 16 vCPUs (AMD EPYC, Intel Xeon)."]}